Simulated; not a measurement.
{"material": "amorphous Ga₁₉Se₈₁", "nominal_atomic_percent": {"Ga": 19.0, "Se": 81.0}, "how_its_cells_were_made": "A learned potential (a NEP) cooled 6 melts of about 100 atoms (starting temperature 1200 K) at 0.7 K/ps, under 0.3 GPa, and another, PET-MAD, annealed them. VASP, in r²SCAN+rVV10 without spin, then relaxed each glass's atoms and volume at 0 K. The melts were cooled under a load, which was chosen to bring six trial glasses near their measured densities. So fast a quench leaves more disorder than a real glass has, and the composition may really crystallise or unmix.", "cells": 6, "density": {"method": "The volume that VASP's r²SCAN+rVV10 gave after the learned potential's quench.", "known_error": "It was about 4% under the measured density in 32 chalcogenide glasses and films.", "g_per_cm3": 4.43}, "thermal_conductivity": {"method": "Calculated by the harmonic theory of Allen and Feldman, in r²SCAN+rVV10 without spin, by our plane-wave PAW DFT code. That relaxed each cell's atoms again at its volume, to 0.003 eV/Å, and found its force constants by perturbation theory, at 420 eV and Γ. They were interpolated to 4×4×4 wavevectors, with the long-ranged forces of the Born charges. Those forces are left out in cells 1, 3, 4 and 6, where the filled and empty levels at that k-point, which may be a defect's, lie within 0.5 eV, and the levels there are smeared by 0.05 eV. A mode's diffusivity sums its couplings to the others by the heat flux, and we gave that sum's delta function a Gaussian's standard deviation of 0.35 to 0.39 meV, which is four spacings of the lower half of the modes. The modes have Bose–Einstein statistics, and the structure is frozen at every temperature. Anharmonicity, the long free paths of sound waves, any electrons' heat and a film's interfaces are left out.", "known_error": "It usually reads low, and it failed its check on changes. For about 35 chalcogenide glasses and films at room temperature, it gave a median of about 0.75 of the measured value, and 0.6 to 1.15 for eight in ten. Most bulk selenides read about 0.7, as did Ge₂Sb₂Te₅, the best-measured film, while one laboratory's films and two Te-rich glasses mostly read high. It followed the changes among bulk Ge–Ga–Se glasses, but among like tellurides it did worse than assuming none. Other temperatures are unchecked, and many such glasses soften or crystallise below 600 K.", "numerical_tests": "In tests on about ten chalcogenide cells, another k-point moved the value at 300 K by up to 4%, and the recommended 500 eV by about 1% at most. Leaving out the Born charges' forces lowered it by 2 to 6%. VASP's force constants, with our own sum, gave 7% more in one cell. Twice the atoms moved GeSe₂'s by −1 ± 3%.", "cautions": ["Some of these results are doubtful; see the notes after them."], "at_300_k_w_per_m_k": 0.149, "its_standard_error_over_the_cells": 0.003, "by_cell_at_300_k_w_per_m_k": {"1": 0.14, "2": 0.158, "3": 0.149, "4": 0.153, "5": 0.145, "6": 0.15}, "thermal_diffusivity_at_300_k_mm2_per_s": 0.11, "by_temperature_w_per_m_k": {"100 K": 0.135, "150 K": 0.143, "200 K": 0.146, "250 K": 0.148, "300 K": 0.149, "400 K": 0.15, "500 K": 0.151, "600 K": 0.151}, "notes_on_the_results": {"cautions": ["In cell 6, some interpolated modes away from Γ are imaginary, and are left out."]}}, "minimum_thermal_conductivity": {"method": "Cahill and Pohl's formula, for comparison, with the speeds of sound from Voigt's averages of VASP's r²SCAN+rVV10 elastic constants. For those a learned potential proposed how the ions follow a strain.", "known_error": "It reads high. For about 35 chalcogenides, the value at 300 K was a median 1.3 times the measured one, and 1.1 to 2.1 for eight in ten. Such cells' Young's moduli average about 14% under the measured ones, so the speeds are probably a little low.", "longitudinal_and_transverse_speeds_km_per_s": [2.31, 1.25], "at_300_k_w_per_m_k": 0.28, "at_high_temperature_w_per_m_k": 0.28}, "thermodynamics": {"method": "Our harmonic sums over the same r²SCAN+rVV10 modes of our DFT code, at constant volume.", "known_error": "They weren't checked against measurements. They leave out anharmonicity, expansion, the glass transition and the configurational entropy.", "heat_capacity_j_per_g_k": {"100 K": 0.227, "150 K": 0.269, "200 K": 0.29, "250 K": 0.301, "300 K": 0.307, "400 K": 0.314, "500 K": 0.317, "600 K": 0.319}, "vibrational_entropy_at_300_k_j_per_k_and_mole_of_atoms": 41.7, "zero_point_energy_mev_per_atom": 26.1}, "vibrations": {"method": "Our sums over the same harmonic r²SCAN+rVV10 modes and Allen–Feldman diffusivities of our DFT code, with the cells pooled. A participation ratio is 1 where all atoms share a mode's energy equally.", "known_error": "They weren't checked against measurements. In four cells of various glasses, VASP's wavenumbers agreed within about 5 cm⁻¹ (root mean square). So small a cell describes the lowest band poorly, and overstates a localised mode's participation ratio.", "columns": ["per cent of the modes", "their mean diffusivity in mm²/s", "per cent of the conductivity at 300 K", "their mean participation ratio at Γ", "per cent of the infrared intensity at Γ, by the Born charges of cells 2 and 5"], "by_wavenumber_per_cm": {"0 to 20": [2.7, 0.442, 11.4, 0.31, 0.2], "20 to 40": [8.7, 0.264, 22.0, 0.41, 1.6], "40 to 60": [10.8, 0.201, 20.7, 0.45, 2.6], "60 to 80": [11.2, 0.155, 16.6, 0.47, 3.6], "80 to 100": [10.4, 0.122, 12.0, 0.44, 3.8], "100 to 120": [8.9, 0.089, 7.5, 0.39, 4.6], "120 to 140": [4.7, 0.042, 1.8, 0.22, 2.1], "140 to 160": [1.7, 0.013, 0.2, 0.08, 2.8], "160 to 180": [3.6, 0.018, 0.6, 0.12, 5.8], "180 to 200": [4.8, 0.021, 0.9, 0.14, 6.6], "200 to 220": [5.0, 0.02, 0.9, 0.13, 9.7], "220 to 240": [7.0, 0.027, 1.7, 0.18, 17.7], "240 to 260": [8.0, 0.028, 1.9, 0.18, 15.3], "260 to 280": [8.5, 0.021, 1.5, 0.14, 15.6], "280 to 300": [3.5, 0.013, 0.4, 0.09, 6.3], "300 to 320": [0.4, 0.004, 0.0, 0.04, 1.0], "320 to 340": [0.1, 0.0, 0.0, 0.04, 0.2], "340 to 360": [0.1, 0.001, 0.0, 0.02, 0.5]}}, "run_times": ["r²SCAN+rVV10 relaxation, perturbation theory and Allen–Feldman sums in our DFT code, 4 runs (97 to 104 atoms): 3,220 to 4,662 s each on 16 vCPUs (AMD EPYC).", "r²SCAN+rVV10 relaxation, perturbation theory with a field and Allen–Feldman sums in our DFT code, 2 runs (97 to 103 atoms): 3,455 to 4,543 s each on 16 vCPUs (AMD EPYC)."]}